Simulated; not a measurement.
{"formula": "Mg3Al2Si3O12", "space_group": "Ia-3d", "property": "point defect", "of": {"defect": "Al on Si's site"}, "method": {"name": "HSE06 supercell at one k-point, with the atoms held where r²SCAN left them after a search in PBEsol, and corrected for its size", "program": "VASP 6.6.1, with our DFT code for the band gap and the permittivities, and pydefect 0.10.1 for the correction", "known_error": "This sort of defect wasn't checked systematically, but donors' levels deeper than 0.1 eV were 0.3 eV from measured ones on average, and anion vacancies' 0.5 eV; it binds localised holes less deeply than our study in r²SCAN, by up to 2 eV in the widest gaps."}, "notes": ["Charges from +1 to −1 were calculated, in a supercell of 80 atoms whose images lie 9.9 Å apart. There, at one mean-value k-point, away from Γ, VASP relaxed nine defect structures with PBEsol, and then, with r²SCAN, the best at each charge that the defect held. A relaxation stops, often at its first step in the second functional, once it is predicted to gain under 4 meV more in the first or 8 meV in the second, and that gain is counted. One that runs out of steps may have up to 50 meV left. The size correction (after Kumagai and Oba) uses a static permittivity of 13.1.", "This Al has no valence electron left to give once the defect's charge is −1, so at +1 the further holes are on the host's atoms. Only the nearest neighbours are listed, so longer bonds may be left out.", "The remaining notes are on the crystal's structure and ground state.", "The gap in r²SCAN is typically 20 to 30% too narrow, by our tests."], "caution": "Some of these results are doubtful; see the notes after them.", "values": {"host_band_gap_eV": 7.05, "stable_charges": [1, 0, -1], "further_charges_may_be_stable": true, "transition_levels": [{"charges": "+1/0", "above_valence_band_eV": 0.35, "below_conduction_band_eV": 6.7}, {"charges": "0/-1", "above_valence_band_eV": 0.89, "below_conduction_band_eV": 6.16}]}, "structure": {"cell": {"a": 11.449}, "sites": [["Mg", "24c", 0.125, 0, 0.25], ["Al", "16a", 0, 0, 0], ["Si", "24d", 0.375, 0, 0.25], ["O", "96h", 0.033, 0.5506, 0.3467]], "relaxed_in": "r²SCAN", "starting_structure": "a measured one from the Crystallography Open Database"}, "ground_state": {"method": "r²SCAN", "program": "our DFT code", "energy_above_hull_meV_per_atom": 17, "magnetic_order": "none"}, "notes_on_the_results": {"notes": ["VASP then ran HSE06 on three of the defect's structures and on the perfect cell, with the atoms held. Those are the states that were stable in r²SCAN or might become so, and the hybrid hasn't tested any other charge. The valence-band top is the perfect cell's highest level, moved by r²SCAN's step from its k-point to the true top, and the gap of 7.1 eV is HSE06's by our DFT code.", "As the Fermi level rises through the gap, the defect's charge goes from +1 to 0, then −1. (+1/0) lies 0.35 eV above the valence-band top and 6.70 eV below the conduction-band bottom. (0/−1) lies 0.89 eV above the valence-band top and 6.16 eV below the conduction-band bottom.", "Counting from the valence-band top, the study from r²SCAN's energies, in the same gap, has (0/−1) at 1.75 eV. That study's energy at a charge of 0 isn't plain r²SCAN's, whose self-interaction tends to spread a carrier. The trapped hole's energy is taken from its orbital, as calculated in the same structure without that carrier.", "At a charge of −1, it has 4 O at 1.75 Å, where Si had 4 O at 1.63 Å. At a charge of 0, with one unpaired electron and 67% of the atoms' spin on one O, it has 4 O at 1.73 to 1.81 Å, where Si had 4 O at 1.63 Å. At a charge of +1, it has 4 O at 1.69 to 1.76 Å, where Si had 4 O at 1.63 Å, and lies 0.4 Å off the site.", "At a charge of +1, HSE06 leaves a force of 0.8 eV/Å, net of any in the perfect cell, on an atom, so that state might gain up to some tenths of an eV by relaxing. With self-interaction taken out, the study in r²SCAN traps a hole 1.75 eV from the valence-band top, at a charge of 0. Methods can differ by half an eV or more on such a carrier, even on one structure.", "No starting structure put a second hole into the first one's distortion, so a state with two may lie lower than any here, which would deepen its level or add one.", "In the study in r²SCAN, the last hole at a charge of +1 is bound hardly more deeply, if at all, than one that traps itself in the perfect crystal, which gains 1.09 eV with its self-interaction avoided. So it may belong or pass to the host, and that charge may not be stable. HSE06 often makes so wide a gap too narrow, by a few tenths of an eV or, in the widest, by over 2 eV, so levels may lie further from one edge or both than is given, and one just inside the true gap may be missed."]}, "run_times": {"this_property": ["Our DFT code, r²SCAN single point (80 atoms, 3×3×3 k-mesh): 8 s on 16 vCPUs (AMD EPYC).", "Our DFT code, HSE06 single point (80 atoms, 2×2×2 k-mesh): 2.9 min on 16 vCPUs (AMD EPYC).", "Our DFT code, r²SCAN single point with band energies (80 atoms, 3×3×3 k-mesh, bands at 4 k-points): 12 s on 16 vCPUs (AMD EPYC).", "Our DFT code, r²SCAN DFPT Γ-point phonons, permittivity and Born charges with their ground state (80 atoms, 3×3×3 k-mesh, further k-points of its own for the field's response): 2.5 min on 16 vCPUs (AMD EPYC).", "pydefect, finite-size charge corrections, 16 runs: 2 to 3 s each on 4 vCPUs (AMD EPYC), summing to 34 s.", "Its runs, timed or not, include those on the perfect crystal, and the semilocal search for the defect's structures."]}}